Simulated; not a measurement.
{"formula": "LaCoF5", "space_group": "C2/c", "property": "refractive index and optical absorption", "method": {"name": "r²SCAN+U by independent particles, moved to HSE06's gap, without excitons, local fields, phonons or spin–orbit coupling", "program": "dft", "known_error": "We have no test on magnets, and in our tests on 54 other crystals with direct gaps over 1.2 eV, it missed the refractive index measured below the gap by 3% on average."}, "notes": ["In a magnet one shift for all transitions is crude, and those within an ion's own shell, which colour many such crystals, are missing. r²SCAN+U misplaces the f levels of La, so the transitions from or to them are unreliable.", "The onsets share the error of HSE06's gap. In our tests on 44 magnetic insulators of 3d metals, HSE06 missed the measured gap, mostly an edge of absorption, by 0.7 eV on average, and was usually too wide.", "Coordinates of k are in the reciprocal axes of the conventional cell.", "The remaining notes are on the crystal's structure and ground state.", "In our tests on five chlorides and bromides, the gap in r²SCAN with a U was up to 1.5 eV too narrow. We have tested no fluoride, whose gap may be several eV too narrow.", "r²SCAN+U can choose the wrong magnetic order, or give one to a crystal that really has none."], "values": {"refractive_index_at_long_wavelengths": 1.49, "electronic_permittivity": 2.22, "refractive_index_at_589_nm": 1.5, "refractive_index_at_589_nm_by_polarisation": {"along b": 1.49, "along c": 1.49, "perpendicular to the bc plane": 1.52}, "birefringence_at_long_wavelengths": 0.024, "birefringence_at_589_nm": 0.026, "abbe_number": 72, "onset_of_direct_absorption_at_1_per_μm_eV": 6.23, "onset_above_band_gap_eV": 1.09, "onset_of_direct_absorption_at_10_per_μm_eV": 7.48, "direct_absorption_at_589_nm_per_μm": 0, "efficiency_of_an_ideal_solar_cell_0.5_μm_thick_by_direct_absorption_percent": 0.0}, "structure": {"cell": {"a": 9.355, "b": 6.788, "c": 7.965, "beta": 114.84}, "sites": [["La", "4e", 0, 0.444, 0.25], ["Co", "4a", 0, 0, 0], ["F", "4e", 0, 0.0894, 0.25], ["F", "8f", 0.01, 0.3043, 0.9695], ["F", "8f", 0.2322, 0.0222, 0.6201]], "relaxed_in": "r²SCAN+U (U = 2.3 eV on Co)", "starting_structure": "a calculated one from the Alexandria database"}, "ground_state": {"method": "r²SCAN+U", "program": "dft", "energy_above_hull_meV_per_atom": 106, "magnetic_order": "antiferromagnetic"}, "notes_on_the_results": {"notes": ["Every transition is moved up by 1.17 eV, which makes the least direct gap 5.15 eV, as in HSE06. That is also its band gap, to within 0.02 eV.", "The transition across r²SCAN+U's least direct gap, at the zone-boundary point k = (0.5, 0.5, 0), is forbidden or nearly so: its Kane energy 2|p|²/m is under 0.01 eV. No transition at that point up to 3.0 eV higher has a mean Kane energy of 1 eV.", "Direct absorption that is under 1 per μm, but can still matter in a thick piece, begins at the least direct gap of 5.15 eV.", "Some polarisation reaches 1 per μm at 6.09 eV, and at 6.31 eV all of them do, a spread of 0.21 eV. The first polarisation lies along b and the last at 4° from c, 90° apart. In between, the strongest absorption falls back to 0.84 per μm, at 6.17 eV.", "Up to 12 eV, the mean ε₂, smoothed by 0.1 eV, has peaks of 0.67 at 8.1 eV and 2.8 at 10.8 eV."]}, "run_times": {"this_property": ["HSE06 single point with band energies (14 atoms, 30 k-points, bands at 4 k-points, spin-polarised): 68 s on 16 vCPUs (AMD EPYC).", "r²SCAN+U single point with independent-particle optics (14 atoms, 192 k-points, 145 bands, k·p interpolation between the k-points, spin-polarised): 1.9 min on 16 vCPUs (AMD EPYC).", "r²SCAN+U single point with independent-particle optics (14 atoms, 192 k-points, 1 k-point for the optics, 61 empty bands, spin-polarised): 1.7 min on 16 vCPUs (AMD EPYC).", "Together these used 76 vCPU-minutes."]}}